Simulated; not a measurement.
{"formula": "BaBeF4", "space_group": "Pnma", "property": "Seebeck coefficient against doping and temperature", "of": {"carriers": "holes"}, "method": {"name": "Boltzmann equation at a constant relaxation time, on r²SCAN's bands with spin–orbit coupling", "program": "The DFT code and BoltzTraP2 26.3.1", "known_error": "In our only tests with gaps over 1 eV in r²SCAN, on three oxides and TiCoSb, whose gaps reach 2.2 eV, it fell short of all 14 measured coefficients, typically by a third. Our checks add no k-points between the lines that a note describes, so a value can occasionally be off by several times what they show, above all where many bands cross near an edge, as in a supercell."}, "notes": ["Each mass is that of one parabolic band with as many holes and the same conductivity or Seebeck coefficient.", "The values without an axis are for grains of all orientations side by side.", "While one sign of carrier conducts, the coefficient depends on how the relaxation time changes with energy, and not on its length. The second set of values has scattering in proportion to the density of states, which in doped crystals missed measurements by more, nearly always falling short, and sometimes had the wrong sign.", "Doping only moves the Fermi level in the static crystal's bands, which is crude at 10²¹ per cm³. Phonon drag and polarons are left out, and whether the crystal can be so doped or so heated isn't calculated.", "The remaining notes are on the crystal's structure and ground state.", "The gap of a halide in r²SCAN is typically 25 to 35% too narrow, by our tests."], "caution": "Some of these results are doubtful; see the notes after them.", "structure": {"cell": {"a": 8.874, "b": 5.261, "c": 7.042}, "sites": [["Ba", "4c", 0.1874, 0.25, 0.1544], ["Be", "4c", 0.0539, 0.25, 0.6937], ["F", "4c", 0.1738, 0.25, 0.5361], ["F", "4c", 0.389, 0.25, 0.8715], ["F", "8d", 0.08, 0.0121, 0.8211]], "relaxed_in": "r²SCAN", "starting_structure": "a measured one from the Crystallography Open Database"}, "values": {"net_doping_per_cm3": [1e+18, 1e+19, 1e+20, 1e+21], "seebeck_coefficient_microvolt_per_K": {"300 K": [833, 635, 437, 243], "600 K": [905, 707, 508, 311], "900 K": [938, 739, 541, 342]}, "seebeck_coefficient_with_scattering_by_density_of_states_microvolt_per_K": {"300 K": [795, 596, 399, 210], "600 K": [896, 697, 499, 304], "900 K": [936, 737, 539, 341]}, "seebeck_coefficient_by_axis_microvolt_per_K": {"a": {"300 K": [906, 708, 510, 312], "600 K": [935, 737, 538, 338], "900 K": [954, 755, 557, 357]}, "b": {"300 K": [829, 630, 432, 237], "600 K": [903, 705, 506, 309], "900 K": [938, 739, 541, 342]}, "c": {"300 K": [814, 616, 418, 226], "600 K": [889, 690, 492, 295], "900 K": [923, 725, 526, 328]}}, "conductivity_over_relaxation_time_1e18_per_ohm_m_s": {"300 K": [0.0016, 0.016, 0.16, 1.5], "600 K": [0.0011, 0.011, 0.11, 1.1], "900 K": [0.00095, 0.0095, 0.094, 0.93]}, "conductivity_over_relaxation_time_by_axis_1e18_per_ohm_m_s": {"a": {"300 K": [0.0005, 0.005, 0.05, 0.52], "600 K": [0.00054, 0.0054, 0.054, 0.54], "900 K": [0.0005, 0.005, 0.05, 0.49]}, "b": {"300 K": [0.0031, 0.031, 0.31, 2.9], "600 K": [0.0021, 0.021, 0.21, 2.1], "900 K": [0.0018, 0.018, 0.18, 1.8]}, "c": {"300 K": [0.0012, 0.012, 0.12, 1.0], "600 K": [0.00071, 0.0071, 0.071, 0.69], "900 K": [0.00055, 0.0055, 0.055, 0.54]}}, "fermi_level_below_the_valence_band_top_eV": {"300 K": [-0.2, -0.14, -0.08, -0.02], "600 K": [-0.45, -0.33, -0.21, -0.09], "900 K": [-0.71, -0.53, -0.35, -0.17]}, "conductivity_mass_in_electron_masses": {"300 K": [18, 18, 18, 19], "600 K": [25, 25, 25, 26], "900 K": [30, 30, 30, 30]}, "seebeck_mass_in_electron_masses": {"300 K": [14, 14, 14, 14], "600 K": [12, 12, 12, 12], "900 K": [10, 10, 10, 10]}, "highest_power_factor_over_relaxation_time_1e10_W_per_m_K2_s": {"300 K": 8.8, "600 K": 11, "900 K": 11}, "doping_at_that_power_factor_per_cm3": {"300 K": 1e+21, "600 K": 1e+21, "900 K": 1e+21}, "seebeck_coefficient_at_that_power_factor_microvolt_per_K": {"300 K": 243, "600 K": 311, "900 K": 342}, "gap_of_these_bands_eV": 8.7}, "ground_state": {"method": "r²SCAN", "program": "dft", "energy_above_hull_meV_per_atom": 0, "magnetic_order": "none"}, "notes_on_the_results": {"notes": ["The holes are so heavy that they may hop rather than move in bands, which the calculation assumes.", "The bands have a gap of 8.70 eV, against a gap of 8.70 eV without spin–orbit coupling.", "Within 0.3 eV of their top, the valence bands have maxima at a point near k = (0, 0, 0.33) (one valley), at the zone-boundary point k = (0.5, 0, 0.5) (one valley, 0.01 eV lower), at Γ (one valley, 0.05 eV lower), at the zone-boundary point k = (0.5, 0, 0) (one valley, 0.07 eV lower) and further off at other points. Here k is in the reciprocal axes of the conventional cell. Valleys with a barrier of under 15 meV between them count as one. Where two bands cross, the interpolation can make the crossing look like a valley.", "The sums count the calculated bands' states within 1.2 eV of the band edges, with BoltzTraP2's limit on the Fermi function's argument (fd._FD_XMAX) set to 60. For the second set, our script finds the mean squared velocity at each energy in bins of 0.005 meV, on up to eight randomly shifted k-meshes.", "BoltzTraP2 interpolated the bands from 253 k-points that symmetry leaves distinct, and misses further points near the edges by about 1 meV. The crystal's lattice planes lie up to 8.9 Å apart, so each k-point near a band edge was put on a line of 12 across the zone, at right angles to those planes. As a check, the sums were repeated with lines of half as many, and with a Fourier series that is smoother from one line to the next, each time with other random shifts. That changes the given tables of Seebeck coefficients and conductivities by 4% or less, with a coefficient's size taken as at least 86 μV/K and at most 500.", "The highest power factor is sought among the dopings of 10¹⁷ to 10²¹ per cm³ that give the coefficient the carriers' own sign, and leave the Fermi level within 0.5 eV of the gap. At 300, 600 and 900 K it is still rising at one of those limits."]}, "run_times": {"this_property": ["r²SCAN+SOC single point with band energies, 3 runs (24 atoms, 36 k-points): from 24 s (bands at 29 k-points) to 35 s (bands at 61 k-points) on 16 vCPUs (AMD EPYC), summing to 85 s.", "r²SCAN+SOC single point with band energies (24 atoms, 36 k-points, bands at 175 k-points): 66 s on 16 vCPUs (Intel Xeon).", "BoltzTraP2, band interpolation and Boltzmann transport, 3 runs (24 atoms, 32 bands): from 65 s (253 irreducible k-points) to 85 s (180 irreducible k-points) on 4 vCPUs (Intel Xeon), summing to 3.8 min.", "BoltzTraP2, band interpolation and search for valleys (24 atoms, 32 bands, 84 irreducible k-points): 3 s on 4 vCPUs (AMD EPYC).", "Together these used 56 vCPU-minutes."]}}